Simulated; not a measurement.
{"formula": "AgCuSn2S4", "space_group": "Fmm2", "property": "phonon spectrum", "method": {"name": "harmonic phonons by finite displacements in r²SCAN", "program": "Our DFT code for the forces and phonopy 4.13 for the interpolation, with our own scripts for the force constants and sums", "known_error": "In our tests of r²SCAN, 11 of 136 crystals with a measured structure had an imaginary mode, and in 7 crystals whose lowest mode was at 20i to 73i cm⁻¹, VASP's lay within 9 cm⁻¹ of it."}, "notes": ["The force constants are from frozen waves at 5 distinct wavevectors, on a superlattice that is at least 12 Å across.", "The electrons are smeared by 0.15 eV, which weakens any anomaly that comes from the Fermi surface.", "The zone's boundary is listed only where a wave doubles the cell.", "In a metal an imaginary mode can depend on the functional: in our test on a compound without moments, one of about 70i cm⁻¹ in r²SCAN was a real 75 in PBEsol.", "The k-points can move a metal's low modes far: in our tests a denser mesh raised one by half in one metal, and made a large imaginary one real in another.", "The dispersion's lines are in the reciprocal axes of the conventional cell, and run from Γ up to the wave that doubles the primitive cell. A point with * is interpolated, which is least sure for the lowest branches, and can make a real mode imaginary.", "A negative frequency is an imaginary one.", "Wavevectors q are in the reciprocal axes of the conventional cell.", "The values leave out spin–orbit coupling."], "caution": "Some of these results are doubtful; see the notes after them.", "structure": {"cell": {"a": 7.88, "b": 9.483, "c": 9.771}, "sites": [["Ag", "4a", 0, 0, 0], ["Cu", "4a", 0, 0, 0.5015], ["Sn", "8b", 0.25, 0.25, 0.2376], ["S", "8c", 0, 0.2283, 0.4042], ["S", "8d", 0.2316, 0, 0.6457]], "relaxed_in": "r²SCAN", "starting_structure": "a calculated one from the Alexandria database"}, "values": {"has_imaginary_modes": true, "most_imaginary_frequency_cm-1": -178, "most_imaginary_at": "q = (0, 0, 1)", "highest_frequency_cm-1": 315, "optical_frequencies_at_gamma_cm-1": [-169, 38, 49, 62, 73, 87, 100, 104, 113, 160, 177, 198, 207, 207, 221, 248, 255, 266, 271, 281, 282], "frequencies_at_zone_boundary_cm-1": {"q = (0, 0, 1)": [-178, 28, 43, 47, 55, 58, 63, 70, 87, 91, 100, 111, 165, 177, 181, 210, 210, 229, 246, 252, 255, 265, 287, 289], "q = (0, 1, 0)": [-123, 39, 42, 43, 45, 51, 60, 64, 71, 93, 113, 114, 148, 181, 197, 200, 221, 226, 233, 244, 264, 276, 284, 297], "q = (1, 0, 0)": [-115, 16, 27, 31, 44, 52, 59, 60, 79, 103, 106, 112, 123, 189, 196, 200, 223, 232, 234, 253, 261, 273, 279, 282], "q = (1/2, 1/2, 1/2)": [28, 35, 44, 54, 60, 63, 75, 78, 95, 100, 127, 131, 165, 186, 207, 210, 214, 228, 244, 258, 258, 267, 279, 284]}, "dispersion_cm-1": {"(ζ, 0, 0)": {"ζ = 0": [-169, 0, 0, 0, 38, 49, 62, 73, 87, 100, 104, 113, 160, 177, 198, 207, 207, 221, 248, 255, 266, 271, 281, 282], "ζ = 1/4*": [-130, 20, 29, 40, 51, 52, 68, 75, 87, 95, 112, 114, 155, 179, 193, 206, 216, 224, 248, 257, 268, 269, 280, 298], "ζ = 1/2*": [-70, 34, 38, 47, 63, 64, 74, 78, 88, 91, 113, 131, 142, 184, 191, 205, 228, 228, 250, 252, 267, 268, 277, 313], "ζ = 3/4*": [-74, 24, 36, 47, 47, 64, 67, 74, 76, 99, 112, 114, 128, 188, 193, 202, 227, 230, 239, 248, 266, 274, 279, 293], "ζ = 1": [-115, 16, 27, 31, 44, 52, 59, 60, 79, 103, 106, 112, 123, 189, 196, 200, 223, 232, 234, 253, 261, 273, 279, 282]}, "(0, ζ, 0)": {"ζ = 0": [-169, 0, 0, 0, 38, 49, 62, 73, 87, 100, 104, 113, 160, 177, 198, 207, 207, 221, 248, 255, 266, 271, 281, 282], "ζ = 1/4*": [-139, -9, 14, 35, 41, 48, 60, 74, 82, 104, 108, 114, 159, 178, 197, 207, 208, 219, 240, 253, 254, 270, 274, 295], "ζ = 1/2*": [-60, -15, 27, 35, 46, 55, 60, 72, 73, 103, 115, 122, 174, 179, 190, 203, 205, 211, 218, 246, 248, 276, 279, 298], "ζ = 3/4*": [-88, 37, 42, 43, 44, 48, 56, 64, 79, 90, 113, 117, 151, 183, 199, 199, 217, 222, 229, 244, 246, 280, 283, 298], "ζ = 1": [-123, 39, 42, 43, 45, 51, 60, 64, 71, 93, 113, 114, 148, 181, 197, 200, 221, 226, 233, 244, 264, 276, 284, 297]}, "(0, 0, ζ)": {"ζ = 0": [-169, 0, 0, 0, 38, 49, 62, 73, 87, 100, 104, 113, 160, 177, 198, 207, 207, 221, 248, 255, 266, 271, 281, 282], "ζ = 1/4*": [-170, 17, 18, 24, 39, 50, 61, 72, 85, 100, 105, 112, 161, 177, 195, 208, 209, 222, 249, 254, 264, 269, 282, 284], "ζ = 1/2*": [-173, 26, 33, 41, 44, 55, 58, 68, 79, 100, 108, 109, 163, 177, 188, 209, 210, 223, 251, 252, 259, 267, 284, 286], "ζ = 3/4*": [-176, 28, 44, 44, 53, 55, 65, 72, 73, 100, 102, 110, 165, 177, 183, 210, 210, 227, 248, 254, 254, 265, 286, 288], "ζ = 1": [-178, 28, 43, 47, 55, 58, 63, 70, 87, 91, 100, 111, 165, 177, 181, 210, 210, 229, 246, 252, 255, 265, 287, 289]}}, "density_of_states": {"bin_width_cm-1": 20, "percent_of_modes": [1, 7, 11, 11, 5, 8, 3, 2, 3, 7, 8, 7, 9, 8, 5, 1], "percent_imaginary": 3.8}, "mean_frequency_cm-1": null, "zero_point_energy_meV_per_atom": null, "vibrational_entropy_J_per_K_mol_atoms": null, "isochoric_heat_capacity_J_per_K_mol_atoms": null}, "ground_state": {"method": "r²SCAN", "program": "our DFT code", "energy_above_hull_meV_per_atom": 104, "magnetic_order": "none"}, "notes_on_the_results": {"notes": ["The imaginary modes weren't calculated again with more k-points, although too few can make one where the bands are steep.", "There are imaginary modes at 4 of the 5 wavevectors that were calculated. The lowest calculated mode is 178i cm⁻¹ at the zone-boundary point q = (0, 0, 1). It has 85% of its kinetic energy on S and 15% on Sn, and moves the atoms mostly along b. S moves furthest. So the crystal, as calculated, would distort at 0 K, unless zero-point motion prevents it. Heat can make such a structure stable, which harmonic phonons can't show.", "The sums over the modes don't count as values, since they need every mode to be real. With every imaginary mode, which is 3.8% of all, taken as a real one of the same size, the sums over the zone give a mean frequency of 151 cm⁻¹, a zero-point energy of 28.1 meV per atom, and at 298 K an entropy of 39.2 and a heat capacity of 23.6 J/(K·mol of atoms)."]}, "run_times": {"this_property": ["Our DFT code, r²SCAN single point (8 atoms, 8×8×8 k-mesh): 73 s on 4 vCPUs (Intel Xeon).", "Our DFT code, r²SCAN single point, 62 runs: from 13 s (8 atoms, 8×8×8 k-mesh) to 89 s (16 atoms, 256 k-points) on 16 vCPUs, summing to 32 min.", "phonopy, phonon spectrum and thermal properties from given force constants (8 atoms): 2 s on 4 vCPUs (AMD EPYC).", "phonopy, phonon density of states from given force constants (8 atoms): 1 s on 4 vCPUs (AMD EPYC).", "phonopy, phonon dispersion from given force constants (8 atoms): 2 s on 4 vCPUs (AMD EPYC).", "Together these used 8.7 vCPU-hours."]}}